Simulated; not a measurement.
{"formula": "Nb4ZnSnC2", "space_group": "P-6m2", "property": "orbital make-up of the electronic states", "method": {"name": "r²SCAN, with Löwdin's projections of the states", "program": "our DFT code", "known_error": "In our tests on 61 crystals, our DFT code and VASP agreed within 0.05 eV on a centre and 1 point on a share nine times in ten, but another choice of orbitals often changes a share by 10 to 60% of itself, and typically moves a centre by 0.1 eV, or by 0.3 for an early metal's d and 0.7 for a metal's p."}, "notes": ["Our DFT code projects the states on free atoms' orbitals, made orthogonal by Löwdin's method, and our own script averages over energy, so counts and shares are approximate.", "A shell's centre is the mean energy of the middle 80% of its filled states, over all its element's atoms, and its marks are the means around their 10% and 90% points. Its count includes its share of the bonds, so a formally empty shell has one too.", "In our tests against measurement (in arXiv:1505.05245 and arXiv:2007.11150), r²SCAN put the d states of Zn and Cd 1.6 to 3.2 eV too high.", "Energies are from the Fermi level, and states are counted down to −17 eV. A shell may have gaps between its marks, so its centre is a mean and needn't be a level. Weight in a distant band can pull a mark far out, and the centre too.", "Densities of states are of both spins, and are converged to about 5%, except beside narrow peaks and in dips. Those at the Fermi level are averaged over about 0.1 eV, so beside a steep edge they take in its tail.", "The rest of the states lies in shells that aren't named, such as most elements' outer s, or in no orbital, as between the atoms. Most metals' empty p shells aren't projected on, so their neighbours' counts and shares take in part of that weight.", "These states are calculated without spin–orbit coupling, which would split Sn 5p."], "values": {"filled_shells": {"Nb 4d": {"electrons_per_atom": 4.2, "centre_eV": -3.13, "lower_mark_eV": null, "upper_mark_eV": -0.6}, "Zn 3d": {"electrons_per_atom": 9.9, "centre_eV": -6.96, "lower_mark_eV": -7.1, "upper_mark_eV": -6.7}, "Sn 5s": {"electrons_per_atom": 1.3, "centre_eV": -8.2, "lower_mark_eV": -10.9, "upper_mark_eV": -3.9}, "Sn 5p": {"electrons_per_atom": 2.7, "centre_eV": -3.95, "lower_mark_eV": null, "upper_mark_eV": -1.5}, "C 2p": {"electrons_per_atom": 3.2, "centre_eV": -4.71, "lower_mark_eV": -6.0, "upper_mark_eV": -3.3}}, "states_at_the_fermi_level_per_eV_per_atom": 0.52, "mean_states_per_eV_per_atom_in_ranges_from_the_fermi_level": {"−1.5 to 0 eV": 0.53, "−0.3 to 0 eV": 0.37, "0 to 0.3 eV": 0.57, "0 to 1.5 eV": 0.55}, "shares_at_the_fermi_level_percent": {"Nb 4d": 81, "Sn 5p": 6, "C 2p": 4, "Sn 5s": 1, "Zn 3d": 1, "the rest": 7}, "states_at_the_fermi_level_per_eV_per_atom_of_its_element": {"Nb 4d": 0.84, "Zn 3d": 0.027, "Sn 5s": 0.044, "Sn 5p": 0.27, "C 2p": 0.085}}, "structure": {"cell": {"a": 3.196, "c": 13.741}, "sites": [["Nb", "2g", 0, 0, 0.3302], ["Nb", "2h", "1/3", "2/3", 0.159], ["Zn", "1a", 0, 0, 0], ["Sn", "1d", "1/3", "2/3", 0.5], ["C", "2i", "2/3", "1/3", 0.2424]], "relaxed_in": "r²SCAN", "starting_structure": "a calculated one from the Open Quantum Materials Database"}, "ground_state": {"method": "r²SCAN", "program": "our DFT code", "energy_above_hull_meV_per_atom": 57, "magnetic_order": "none"}, "notes_on_the_results": {"notes": ["Part of Nb 4d lies far down, among the s bands, which pull its lower mark down to −7.7 eV, so that isn't given as a value.", "Part of Sn 5p lies far down, among the s bands, which pull its lower mark down to −8.4 eV, so that isn't given as a value.", "Within 1.5 eV of the Fermi level the density of states, per eV and atom and averaged over about 0.1 eV, is highest (0.92) at −1.35 eV. It stays above half of that from −1.58 to −0.93 eV, which reaches beyond those 1.5 eV. Within 1.5 eV of the Fermi level it is lowest (0.32) at −0.80 eV."]}, "run_times": {"this_property": ["Our DFT code, r²SCAN single point with density of states (8 atoms, 507 k-points, 2,880-point k-mesh for the density of states): 63 s on 4 vCPUs (AMD EPYC)."]}}